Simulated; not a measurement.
{"formula": "Sc4Pt5", "space_group": "P6_3/mcm", "property": "Bader charges", "method": {"name": "r²SCAN, with Bader's analysis of the density", "program": "our DFT code", "known_error": "In our tests on over 100 crystals, our DFT code's and VASP's mean charges of an element differed by 0.01 e in the median, and by about 0.3 e at most, in perchlorates, where our DFT code's match a calculation with all the electrons."}, "notes": ["Sites are numbered by element in the order of the structure's list, and are given only where an element's atoms differ by 0.05 e or more.", "A Bader charge is not an oxidation state: in a salt it's usually smaller, and in an alloy it also counts how the atoms share the space.", "Our own script averages the atoms' charges, and gives any maximum of the density on a bond between two like atoms of a non-metal or metalloid to those atoms.", "Electrons between the atoms, as in an electride, count as an atom's unless the density has a maximum there.", "The values leave out spin–orbit coupling."], "values": {"mean_charges_e": {"Sc": 1.66, "Pt": -1.33}, "charges_of_unlike_sites_e": {"Sc1": 1.56, "Sc2": 1.69, "Pt1": -0.98, "Pt2": -1.56}, "mean_basin_volumes_Å3": {"Sc": 9.9, "Pt": 23.6}}, "structure": {"cell": {"a": 7.999, "c": 5.683}, "sites": [["Sc", "2b", 0, 0, 0], ["Sc", "6g", 0.3673, 0, 0.25], ["Pt", "4d", "1/3", "2/3", 0], ["Pt", "6g", 0.7031, 0, 0.25]], "relaxed_in": "r²SCAN", "starting_structure": "a calculated one from the Alexandria database"}, "ground_state": {"method": "r²SCAN", "program": "our DFT code", "energy_above_hull_meV_per_atom": 91, "magnetic_order": "none"}, "run_times": {"this_property": ["Our DFT code, r²SCAN single point with Bader charges (18 atoms, 441 k-points): 20 s on 16 vCPUs (Intel Xeon)."]}}